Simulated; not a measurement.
{"series": "Co adatoms on Ru(0001), with a solute in a quarter of its top layer", "what_changes": "the solute", "about": "These values are gathered from the members' own records, and the series may have further members that aren't given here. A pair of members is compared in the methods that have both. The methods disagree on it if two put it in opposite orders, each by more than any stated margin, and it's otherwise too close to tell if one is within that margin. Signs are counted likewise. A percentage is null where the mean size is within the margin. Agreement between methods doesn't show that they're right.", "quantities": [{"quantity": "barrier for hopping, in the easiest direction, in eV", "methods_and_checks": [{"for": ["none"], "about": "Plane-wave PAW in the DFT code. Sites and paths were searched on a learned potential that was corrected to each member's first method, and were converged in every semilocal one, while any hybrid's values are single points. A barrier for hopping is the highest saddle on the lowest route that was found from the adatom's lowest site to a copy of it, less that site's energy. On flat faces, mostly of metals, r²SCAN+rVV10's barriers have a median error of 26% against 87 measurements, which misses our mark of 20%."}, {"for": ["Mg", "Al", "Si", "Ti", "Cr", "Mn", "Co", "Ni", "Cu", "Zn", "Ga", "Ge", "Zr", "Mo", "Pd", "Ag", "In", "Sn", "Sb", "Ta", "W", "Ir", "Pt", "Au", "Pb", "Bi"], "about": "Plane-wave PAW in the DFT code. Sites and paths were searched on a learned potential that was corrected to each member's first method, and were converged in every semilocal one, while any hybrid's values are single points. A barrier for hopping is the highest saddle on the lowest route that was found from the adatom's lowest site to a copy of it, less that site's energy. On flat faces, mostly of metals, r²SCAN+rVV10's barriers have a median error of 26% against 87 measurements, which misses our mark of 20%. No strained, capped, alloyed or partly covered metal was among them."}], "members": [{"member": "none", "r²SCAN+rVV10": 0.19, "PBEsol": 0.319, "RPBE": 0.25}, {"member": "Mg", "note": "Its own record lists a doubt.", "PBEsol": 1.425, "r²SCAN+rVV10": 1.032, "RPBE": 1.141}, {"member": "Al", "note": "Its own record lists a doubt.", "PBEsol": 0.646, "r²SCAN+rVV10": 0.483, "RPBE": 0.502}, {"member": "Si", "note": "Its own record lists a doubt.", "PBEsol": 0.552, "r²SCAN+rVV10": 0.288, "RPBE": 0.457}, {"member": "Ti", "r²SCAN+rVV10": 0.646, "PBEsol": 0.677, "RPBE": 0.594}, {"member": "Cr", "note": "Its own record lists a doubt.", "PBEsol": 0.402, "r²SCAN+rVV10": 0.468, "RPBE": 0.37}, {"member": "Mn", "note": "Its own record lists a doubt.", "PBEsol": 0.37, "r²SCAN+rVV10": 0.534, "RPBE": 0.45}, {"member": "Co", "note": "Its own record lists a doubt.", "PBEsol": 0.411, "r²SCAN+rVV10": 0.29, "RPBE": 0.317}, {"member": "Ni", "r²SCAN+rVV10": 0.228, "PBEsol": 0.508, "RPBE": 0.427}, {"member": "Cu", "note": "Its own record lists a doubt.", "r²SCAN+rVV10": 0.412, "PBEsol": 0.793, "RPBE": 0.692}, {"member": "Zn", "note": "Its own record lists a doubt.", "PBEsol": 0.94, "r²SCAN+rVV10": 0.51, "RPBE": 0.813}, {"member": "Ga", "note": "Its own record lists a doubt.", "PBEsol": 0.63, "r²SCAN+rVV10": 0.381, "RPBE": 0.542}, {"member": "Ge", "note": "Its own record lists a doubt.", "PBEsol": 0.327, "r²SCAN+rVV10": 0.307, "RPBE": 0.26}, {"member": "Zr", "r²SCAN+rVV10": 0.968, "PBEsol": 1.124, "RPBE": 0.96}, {"member": "Mo", "r²SCAN+rVV10": 0.355, "PBEsol": 0.386, "RPBE": 0.317}, {"member": "Pd", "r²SCAN+rVV10": 0.494, "PBEsol": 0.884, "RPBE": 0.718}, {"member": "Ag", "note": "Its own record lists a doubt.", "PBEsol": 1.219, "r²SCAN+rVV10": 0.75, "RPBE": 1.02}, {"member": "In", "note": "Its own record lists a doubt.", "PBEsol": 1.135, "r²SCAN+rVV10": 0.749, "RPBE": 0.959}, {"member": "Sn", "note": "Its own record lists a doubt.", "PBEsol": 0.861, "r²SCAN+rVV10": 0.729, "RPBE": 0.74}, {"member": "Sb", "note": "Its own record lists a doubt.", "PBEsol": 0.711, "r²SCAN+rVV10": 0.636, "RPBE": 0.62}, {"member": "Ta", "r²SCAN+rVV10": 0.554, "PBEsol": 0.591, "RPBE": 0.492}, {"member": "W", "r²SCAN+rVV10": 0.267, "PBEsol": 0.308, "RPBE": 0.25}, {"member": "Ir", "note": "Its own record lists a doubt.", "r²SCAN+rVV10": 0.2, "PBEsol": 0.309, "RPBE": 0.23}, {"member": "Pt", "r²SCAN+rVV10": 0.301, "PBEsol": 0.634, "RPBE": 0.484}, {"member": "Au", "note": "Its own record lists a doubt.", "r²SCAN+rVV10": 0.547, "PBEsol": 0.989, "RPBE": 0.792}, {"member": "Pb", "note": "Its own record lists a doubt, and the adatom is only metastable on the surface. A rearranged structure has an adsorption energy of -6.48 eV in PBEsol.", "PBEsol": 1.02, "r²SCAN+rVV10": 0.733, "RPBE": 0.904}, {"member": "Bi", "note": "Its own record lists a doubt, and the adatom is only metastable on the surface. A rearranged structure has an adsorption energy of -6.76 eV in PBEsol.", "PBEsol": 0.953, "r²SCAN+rVV10": 0.806, "RPBE": 0.844}], "agreement": {"margin": 0.02, "all methods": {"on_each_member's_sign": {"agree": 27, "disagree": 0}, "on_each_pair's_order": {"agree": 273, "disagree": 47, "too_close_to_tell": 31}}, "PBEsol against r²SCAN+rVV10": {"on_each_member's_sign": {"agree": 27, "disagree": 0}, "on_each_pair's_order": {"agree": 274, "disagree": 45, "too_close_to_tell": 32}, "mean_difference": 0.195, "mean_absolute_difference_as_percent_of_the_mean_size": 41.3, "mean_absolute_difference_in_changes_between_members_as_percent_of_their_mean_size": 74.0}, "RPBE against r²SCAN+rVV10": {"on_each_member's_sign": {"agree": 27, "disagree": 0}, "on_each_pair's_order": {"agree": 284, "disagree": 38, "too_close_to_tell": 29}, "mean_difference": 0.0847, "mean_absolute_difference_as_percent_of_the_mean_size": 22.6, "mean_absolute_difference_in_changes_between_members_as_percent_of_their_mean_size": 54.5}}}, {"quantity": "adsorption energy, in eV", "methods_and_checks": ["Plane-wave PAW in the DFT code. Sites and paths were searched on a learned potential that was corrected to each member's first method, and were converged in every semilocal one, while any hybrid's values are single points. An adsorption energy is from the clean slab and the free atom, and is negative where the atom binds. Against 26 measured adsorption energies of metal atoms, nearly all on metals, r²SCAN+rVV10's median error is 26% (0.53 eV; always guessing the measured median gives 15%), and it binds too strongly in 21. That misses our mark of 10%."], "members": [{"member": "none", "r²SCAN+rVV10": -4.026, "PBEsol": -4.791, "RPBE": -3.54}, {"member": "Mg", "note": "Its own record lists a doubt.", "PBEsol": -5.156, "r²SCAN+rVV10": -4.312, "RPBE": -3.867}, {"member": "Al", "note": "Its own record lists a doubt.", "PBEsol": -4.753, "r²SCAN+rVV10": -3.963, "RPBE": -3.503}, {"member": "Si", "note": "Its own record lists a doubt.", "PBEsol": -4.759, "r²SCAN+rVV10": -3.789, "RPBE": -3.511}, {"member": "Ti", "r²SCAN+rVV10": -4.371, "PBEsol": -5.101, "RPBE": -3.855}, {"member": "Cr", "note": "Its own record lists a doubt.", "PBEsol": -4.978, "r²SCAN+rVV10": -4.13, "RPBE": -3.671}, {"member": "Mn", "note": "Its own record lists a doubt.", "PBEsol": -4.881, "r²SCAN+rVV10": -4.119, "RPBE": -3.646}, {"member": "Co", "note": "Its own record lists a doubt.", "PBEsol": -4.845, "r²SCAN+rVV10": -4.046, "RPBE": -3.574}, {"member": "Ni", "r²SCAN+rVV10": -3.966, "PBEsol": -4.84, "RPBE": -3.557}, {"member": "Cu", "note": "Its own record lists a doubt.", "r²SCAN+rVV10": -4.038, "PBEsol": -4.918, "RPBE": -3.639}, {"member": "Zn", "note": "Its own record lists a doubt.", "PBEsol": -4.901, "r²SCAN+rVV10": -3.946, "RPBE": -3.643}, {"member": "Ga", "note": "Its own record lists a doubt.", "PBEsol": -4.632, "r²SCAN+rVV10": -3.729, "RPBE": -3.381}, {"member": "Ge", "note": "Its own record lists a doubt.", "PBEsol": -4.411, "r²SCAN+rVV10": -3.6, "RPBE": -3.163}, {"member": "Zr", "r²SCAN+rVV10": -4.499, "PBEsol": -5.236, "RPBE": -3.992}, {"member": "Mo", "r²SCAN+rVV10": -4.171, "PBEsol": -4.891, "RPBE": -3.643}, {"member": "Pd", "r²SCAN+rVV10": -4.024, "PBEsol": -4.892, "RPBE": -3.592}, {"member": "Ag", "note": "Its own record lists a doubt.", "PBEsol": -5.008, "r²SCAN+rVV10": -4.135, "RPBE": -3.742}, {"member": "In", "note": "Its own record lists a doubt.", "PBEsol": -4.735, "r²SCAN+rVV10": -3.837, "RPBE": -3.444}, {"member": "Sn", "note": "Its own record lists a doubt.", "PBEsol": -4.451, "r²SCAN+rVV10": -3.662, "RPBE": -3.205}, {"member": "Sb", "note": "Its own record lists a doubt.", "PBEsol": -4.295, "r²SCAN+rVV10": -3.466, "RPBE": -3.057}, {"member": "Ta", "r²SCAN+rVV10": -4.398, "PBEsol": -5.088, "RPBE": -3.839}, {"member": "W", "r²SCAN+rVV10": -4.195, "PBEsol": -4.913, "RPBE": -3.684}, {"member": "Ir", "note": "Its own record lists a doubt.", "r²SCAN+rVV10": -4.019, "PBEsol": -4.721, "RPBE": -3.482}, {"member": "Pt", "r²SCAN+rVV10": -3.934, "PBEsol": -4.753, "RPBE": -3.462}, {"member": "Au", "note": "Its own record lists a doubt.", "r²SCAN+rVV10": -3.968, "PBEsol": -4.847, "RPBE": -3.558}, {"member": "Pb", "note": "Its own record lists a doubt, and the adatom is only metastable on the surface. A rearranged structure has an adsorption energy of -6.48 eV in PBEsol.", "PBEsol": -4.475, "r²SCAN+rVV10": -3.55, "RPBE": -3.25}, {"member": "Bi", "note": "Its own record lists a doubt, and the adatom is only metastable on the surface. A rearranged structure has an adsorption energy of -6.76 eV in PBEsol.", "PBEsol": -4.427, "r²SCAN+rVV10": -3.56, "RPBE": -3.149}], "agreement": {"margin": 0.02, "all methods": {"on_each_member's_sign": {"agree": 27, "disagree": 0}, "on_each_pair's_order": {"agree": 291, "disagree": 25, "too_close_to_tell": 35}}, "PBEsol against r²SCAN+rVV10": {"on_each_member's_sign": {"agree": 27, "disagree": 0}, "on_each_pair's_order": {"agree": 291, "disagree": 23, "too_close_to_tell": 37}, "mean_difference": -0.824, "mean_absolute_difference_as_percent_of_the_mean_size": 20.7, "mean_absolute_difference_in_changes_between_members_as_percent_of_their_mean_size": 29.6}, "RPBE against r²SCAN+rVV10": {"on_each_member's_sign": {"agree": 27, "disagree": 0}, "on_each_pair's_order": {"agree": 298, "disagree": 17, "too_close_to_tell": 36}, "mean_difference": 0.437, "mean_absolute_difference_as_percent_of_the_mean_size": 11.0, "mean_absolute_difference_in_changes_between_members_as_percent_of_their_mean_size": 26.7}}}, {"quantity": "barrier for exchange with a surface atom, in eV", "methods_and_checks": ["Plane-wave PAW in the DFT code. Sites and paths were searched on a learned potential that was corrected to each member's first method, and were converged in every semilocal one, while any hybrid's values are single points. In an exchange the adatom takes a surface atom's place, and that atom becomes the adatom. On flat faces, mostly of metals, r²SCAN+rVV10's barriers have a median error of 26% against 87 measurements, which misses our mark of 20%. No strained, capped, alloyed or partly covered metal was among them."], "members": [{"member": "Mg", "note": "Its own record lists a doubt.", "PBEsol": 1.748, "r²SCAN+rVV10": 1.964, "RPBE": 1.641}, {"member": "Si", "note": "Its own record lists a doubt.", "PBEsol": 0.605, "r²SCAN+rVV10": 0.907, "RPBE": 0.639}, {"member": "Ge", "note": "Its own record lists a doubt.", "PBEsol": 0.657, "r²SCAN+rVV10": 1.029, "RPBE": 0.636}, {"member": "In", "note": "Its own record lists a doubt.", "PBEsol": 1.704, "r²SCAN+rVV10": 1.701, "RPBE": 1.46}, {"member": "Sb", "note": "Its own record lists a doubt.", "PBEsol": 0.906, "r²SCAN+rVV10": 0.782, "RPBE": 0.682}, {"member": "Pb", "note": "Its own record lists a doubt, and the adatom is only metastable on the surface. A rearranged structure has an adsorption energy of -6.48 eV in PBEsol.", "PBEsol": 1.148, "r²SCAN+rVV10": 1.07, "RPBE": 0.98}, {"member": "Bi", "note": "Its own record lists a doubt, and the adatom is only metastable on the surface. A rearranged structure has an adsorption energy of -6.76 eV in PBEsol.", "PBEsol": 0.755, "r²SCAN+rVV10": 0.68, "RPBE": 0.601}], "agreement": {"margin": 0.02, "all methods": {"on_each_member's_sign": {"agree": 7, "disagree": 0}, "on_each_pair's_order": {"agree": 16, "disagree": 4, "too_close_to_tell": 1}}, "r²SCAN+rVV10 against PBEsol": {"on_each_member's_sign": {"agree": 7, "disagree": 0}, "on_each_pair's_order": {"agree": 17, "disagree": 4}, "mean_difference": 0.0871, "mean_absolute_difference_as_percent_of_the_mean_size": 15.6, "mean_absolute_difference_in_changes_between_members_as_percent_of_their_mean_size": 42.9}, "RPBE against PBEsol": {"on_each_member's_sign": {"agree": 7, "disagree": 0}, "on_each_pair's_order": {"agree": 18, "disagree": 2, "too_close_to_tell": 1}, "mean_difference": -0.126, "mean_absolute_difference_as_percent_of_the_mean_size": 12.7, "mean_absolute_difference_in_changes_between_members_as_percent_of_their_mean_size": 22.0}}}]}